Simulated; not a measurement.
{"formula": "Hf2MoPd", "space_group": "P4/mmm", "property": "electric field gradients and quadrupole couplings", "method": {"name": "r²SCAN", "program": "our DFT code", "known_error": "In our tests on 74 crystals, 83 quadrupole couplings of various elements lay typically 10% from the measured ones, and within 25% four times in five, though small ones can be far off."}, "notes": ["The gradients are for atoms at rest. Vzz is the tensor's principal value of largest size. A coupling is the size of eQVzz/h, for the isotope's tabulated quadrupole moment Q (Stone, IAEA, INDC(NDS)-0833, 2021).", "Spin–orbit coupling is left out, which can move the gradients at and beside Hf. In our tests it moved some heavy elements' by next to nothing, and Bi's in Bi₂Se₃ by over half.", "The gradient at Pd is what is left of large parts that cancel. In our repeats of gradients over 0.3 × 10²¹ V/m² that passed our other checks, our DFT code's and VASP's sizes differed by over a quarter at 3 of 36 sites of Pd and 12 of 55 of Pt."], "caution": "Some of these results are doubtful; see the notes after them.", "values": {"sites": {"Hf": {"Vzz_1e21_V_per_m2": 7.78, "asymmetry": 0.0, "Vzz_axis": "along c (towards a neighbouring Hf)", "isotope": "177Hf", "quadrupole_coupling_size_MHz": 634, "highest_NQR_line_MHz": 136}, "Mo": {"Vzz_1e21_V_per_m2": 9.32, "asymmetry": 0.0, "isotope": "95Mo", "quadrupole_coupling_size_MHz": 4.96, "highest_NQR_line_MHz": 1.49}, "Pd": {"Vzz_1e21_V_per_m2": -9.85, "asymmetry": 0.0, "isotope": "105Pd", "quadrupole_coupling_size_MHz": 157, "highest_NQR_line_MHz": 47.1}}}, "structure": {"cell": {"a": 3.324, "c": 6.538}, "sites": [["Hf", "2g", 0, 0, 0.241], ["Mo", "1c", 0.5, 0.5, 0], ["Pd", "1d", 0.5, 0.5, 0.5]], "relaxed_in": "r²SCAN", "starting_structure": "a calculated one from the Open Quantum Materials Database"}, "ground_state": {"method": "r²SCAN", "program": "our DFT code", "energy_above_hull_meV_per_atom": 0, "magnetic_order": "none"}, "notes_on_the_results": {"notes": ["At Mo and Pd, a coarser mesh of k-points may change the gradient by up to a quarter, or by 0.04 × 10²¹ V/m² where it is small.", "The remaining notes are on the crystal's structure and ground state.", "Learned potentials relaxed some other structures of this formula and put them higher, and DFT didn't calculate them, so one may still be lower."]}, "run_times": {"this_property": ["Our DFT code, r²SCAN single point with electric field gradients (4 atoms, 13,824 k-points): 26 s on 16 vCPUs (AMD EPYC).", "Our DFT code, r²SCAN single point with electric field gradients (4 atoms, 5,408 k-points): 29 s on 4 vCPUs (AMD EPYC).", "Together these used 8.9 vCPU-minutes."]}}